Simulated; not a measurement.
{"material": "amorphous Hf₅₀Si₄₅Ta₅ oxide", "nominal_atomic_percent": {"Hf": 16.53, "O": 66.94, "Si": 14.88, "Ta": 1.65}, "how_its_cells_were_made": "The learned potential PET-MAD-S 1.6 cooled 6 melts of about 102 atoms (starting temperature 4200 to 4500 K) at 91 to 99 K/ps, with its pressure corrected to DFT's, to 45% of their starting temperature, and then to 300 K in a few ps. VASP, in r²SCAN+rVV10 without spin, then relaxed each glass's atoms and volume at 0 K. Springs kept the hot anions from pairing. So fast a quench leaves more disorder than a real glass has, and the composition may really crystallise or unmix.", "cell": "Number 1 of 6. One cell's values scatter about the glass's.", "atoms_in_the_cell": {"Hf": 16, "O": 67, "Si": 15, "Ta": 2}, "structure": {"method": "A learned potential's quench, last relaxed in r²SCAN+rVV10 by our DFT code.", "cubic_cell_side_angstrom": 10.913, "positions_angstrom": {"Hf": [[9.77, 0.26, 8.2], [7.68, 1.88, 5.57], [7.64, 10.36, 10.77], [7.46, 8.18, 2.51], [3.95, 0.69, 5.61], [6.38, 1.44, 8.31], [1.72, 0.64, 10.81], [9.24, 3.93, 7.58], [8.33, 7.33, 5.68], [2.78, 8.9, 8.0], [3.79, 1.28, 2.52], [4.99, 4.12, 3.7], [4.47, 9.74, 10.75], [0.94, 1.78, 5.33], [10.46, 4.6, 4.85], [9.38, 2.27, 10.52]], "O": [[10.89, 8.05, 2.35], [9.6, 2.89, 5.78], [2.04, 7.07, 8.73], [8.8, 5.43, 6.17], [6.34, 8.74, 10.59], [0.81, 9.44, 7.65], [9.44, 4.27, 9.57], [1.3, 10.17, 1.38], [3.98, 3.24, 1.95], [10.69, 0.58, 10.16], [6.05, 8.55, 3.81], [2.27, 0.98, 4.24], [2.09, 7.57, 1.11], [8.56, 5.38, 0.78], [9.6, 8.66, 6.51], [5.85, 1.49, 2.28], [5.83, 1.09, 6.33], [4.35, 10.54, 3.87], [3.6, 7.91, 4.29], [4.35, 9.02, 1.79], [5.88, 0.2, 10.0], [0.31, 5.7, 10.84], [6.93, 3.76, 4.64], [6.13, 6.78, 8.71], [2.28, 6.2, 5.96], [10.73, 0.23, 6.17], [8.4, 0.95, 1.14], [0.22, 8.42, 10.62], [8.74, 8.66, 0.74], [1.47, 3.83, 5.4], [3.22, 10.03, 6.47], [4.68, 5.47, 5.13], [2.98, 4.96, 0.11], [10.52, 3.01, 1.01], [0.61, 9.03, 4.78], [10.09, 2.23, 8.34], [7.92, 0.99, 3.84], [9.22, 4.4, 3.34], [9.22, 6.88, 9.67], [0.17, 2.66, 3.64], [7.56, 6.36, 3.92], [3.9, 5.55, 2.65], [4.86, 9.11, 8.48], [8.17, 0.95, 9.43], [0.18, 4.94, 7.1], [8.98, 8.48, 3.96], [3.71, 0.49, 0.68], [3.98, 7.45, 10.46], [10.57, 6.58, 4.56], [2.5, 1.78, 6.79], [4.34, 2.41, 4.39], [2.16, 2.06, 9.44], [5.98, 5.0, 10.73], [7.56, 3.04, 0.06], [1.54, 4.35, 2.26], [8.99, 9.5, 9.31], [6.46, 6.91, 1.44], [7.43, 3.03, 7.54], [6.73, 4.39, 2.32], [8.17, 0.55, 6.99], [1.8, 1.82, 1.65], [6.79, 8.09, 6.61], [7.0, 10.11, 1.92], [4.57, 2.28, 8.38], [2.7, 4.16, 7.81], [4.23, 7.44, 6.84], [2.68, 9.97, 9.72]], "Si": [[7.72, 4.78, 3.61], [9.55, 8.34, 10.29], [3.74, 6.74, 5.42], [3.0, 2.58, 8.18], [9.66, 5.55, 10.52], [5.6, 7.89, 7.66], [0.04, 9.49, 6.22], [3.07, 4.58, 1.7], [1.75, 4.84, 6.7], [0.91, 8.68, 1.21], [10.56, 8.04, 3.9], [7.19, 4.43, 0.71], [4.54, 8.95, 3.39], [0.73, 2.94, 2.14], [7.28, 0.77, 2.37]], "Ta": [[2.02, 6.5, 10.49], [5.72, 6.89, 10.6]]}}, "density": {"method": "The volume that VASP's r²SCAN+rVV10 gave after the learned potential's quench.", "known_error": "It was 4% from the measured density (root mean square) in 45 oxide glasses and dense films.", "g_per_cm3": 6.02}, "thermal_conductivity": {"method": "Calculated by the harmonic theory of Allen and Feldman, in r²SCAN+rVV10 without spin, by our plane-wave PAW DFT code. That relaxed the cell's atoms again at its volume, to 0.003 eV/Å, and found its force constants by perturbation theory, at 500 eV and Γ. They were interpolated to 4×4×4 wavevectors, with the long-ranged forces of the Born charges. A mode's diffusivity sums its couplings to the others by the heat flux, and we gave that sum's delta function a Gaussian's standard deviation of 1.3 meV, which is four spacings of the lower half of the modes. The modes have Bose–Einstein statistics, and the structure is frozen at every temperature. Anharmonicity, the long free paths of sound waves, any electrons' heat and a film's interfaces are left out.", "known_error": "It usually reads low, and it failed its check on films. For about 55 bulk oxide glasses at room temperature, it gave a median 0.8 of the measured value, and 0.65 to 1.1 for eight in ten. About a quarter of those were measured as diffusivities, which we multiplied by our own heat capacities. For 19 oxide and nitride films the median was 0.8 too, but that range was 0.5 to 1.6, and it predicted the changes between one laboratory's films no better than assuming none. In–Zn and In–Ga–Zn oxides read 0.45 to 0.75, and no oxide of Hf or Zr could be checked. Other temperatures are nearly unchecked, and the cold values can be much lower still, as Si₃N₄'s was at 100 K.", "at_300_k_w_per_m_k": 0.627, "along_x_y_and_z_at_300_k_w_per_m_k": [0.612, 0.615, 0.653], "by_temperature_w_per_m_k": {"100 K": 0.323, "150 K": 0.436, "200 K": 0.519, "250 K": 0.58, "300 K": 0.627, "400 K": 0.69, "500 K": 0.728, "600 K": 0.753}}, "dielectric_response": {"method": "Perturbation theory in r²SCAN+rVV10 by our DFT code, on a shifted 2×2×2 mesh, with the ions' part from the harmonic modes at Γ. One soft mode can dominate that part in a cell.", "known_error": "These weren't themselves checked against measurements. In 356 oxide cells both constants were a median 2% above those of a method in VASP, whose static constant erred by about 25% against measured oxides. That one was 1.6 to 1.8 times too high for five of nine films with much La or Zr, and only 0.4 to 0.6 of the four highest measured constants, those of Nb₂O₅, SrTa₂O₆, LaLuO₃ and a bismuth borate.", "electronic_dielectric_constant": 3.32, "static_dielectric_constant": 10.3, "mean_born_charges_e": {"Hf": 4.75, "O": -2.08, "Si": 3.52, "Ta": 5.21}}, "run_times": ["r²SCAN+rVV10 relaxation, perturbation theory with a field and Allen–Feldman sums in our DFT code (100 atoms): 720 s on 16 vCPUs (AMD EPYC)."]}